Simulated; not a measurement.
{"formula": "Ba2Zn3Al4Si", "space_group": "P-4m2", "property": "relaxed structure and formation energy", "method": {"name": "r²SCAN", "program": "dft", "known_error": "On alloys and other crystals with few anions or none in our tests, it missed measured formation enthalpies by 0.05 eV per atom and volumes by 1.5% on average. Its competing phases and elements may have used any of our builds. Put on one zero, their energies agreed within 0.13 meV per atom in nine of ten, but about one magnetic run in fifty ended in another state."}, "notes": ["A learned potential took the relaxation's first steps, and DFT finished it. No distortion of lower symmetry was looked for, except any that an order of spins or orbitals brings, so the crystal may be unstable against one.", "The hull is built from a list of measured and predicted phases of these elements, in the same method. Most of those were relaxed by a learned potential and then loosely by DFT, which in a few left the potential's cell as it was.", "The states at the Fermi level are averaged over about 0.1 eV.", "A label such as Zn1 counts that element's sites, in the structure's order.", "The formation energy is relative to bcc Ba, hcp Zn, fcc Al and diamond Si.", "Our list of phases has no other structure of this formula, so none was compared."], "values": {"formation_energy_eV_per_atom": -0.272, "energy_above_hull_meV_per_atom": 46, "cohesive_energy_eV_per_atom": 3.02, "band_gap_eV": 0.0, "states_at_fermi_level_per_eV_per_atom": 0.32, "unenhanced_sommerfeld_coefficient_mJ_per_K2_per_mol_of_atoms": 0.75, "density_g_per_cm3": 4.56, "volume_Å3_per_atom": 22.1, "magnetic_order": "none", "dimensions_of_bonding": 3, "is_polar": false, "nearest_neighbours_Å": {"Al–Si": 2.63, "Zn–Al": 2.63, "Ba–Al": 3.42}, "neighbours": {"Ba": "8 Al (4 at 3.42 and 4 at 3.62 Å), 6 Zn (4 at 3.44 and 2 at 3.51 Å) and 2 Si at 3.51 Å", "Zn1": "4 Al at 2.63 Å, 4 Si at 3.15 Å and 4 Ba at 3.51 Å", "Zn2": "5 Al (4 at 2.67 and 1 at 2.71 Å) and 4 Ba at 3.44 Å", "Al1 and Al2": "4 Zn at 2.67 Å, 4 Al at 3.15 Å and 4 Ba at 3.62 Å [distorted cuboctahedron]", "Al3": "3 Zn (2 at 2.63 and 1 at 2.71 Å), 2 Si at 2.63 Å and 4 Ba at 3.42 Å", "Si": "4 Al at 2.63 Å, 4 Zn at 3.15 Å and 4 Ba at 3.51 Å [distorted cuboctahedron]"}, "lowest_mixture_of_other_formulas": [{"formula": "BaAl4", "space_group": "I4/mmm", "share_of_atoms": 0.414, "formation_energy_eV_per_atom": -0.28, "structure_is_from": "the Materials Project"}, {"formula": "BaZn13", "space_group": "Fm-3c", "share_of_atoms": 0.29, "formation_energy_eV_per_atom": -0.216, "structure_is_from": "the Materials Project"}, {"formula": "Ba3ZnAl2Si3", "space_group": "P-62m", "share_of_atoms": 0.279, "formation_energy_eV_per_atom": -0.477, "structure_is_from": "our own calculations"}, {"formula": "BaAl2Si2", "space_group": "Pnma", "share_of_atoms": 0.017, "formation_energy_eV_per_atom": -0.369, "structure_is_from": "the Materials Project"}], "energy_above_that_mixture_meV_per_atom": 46}, "structure": {"cell": {"a": 4.457, "c": 11.121}, "sites": [["Ba", "2g", 0, 0.5, 0.2437], ["Zn", "1a", 0, 0, 0], ["Zn", "2g", 0, 0.5, 0.6314], ["Al", "1c", 0.5, 0.5, 0.5], ["Al", "1d", 0, 0, 0.5], ["Al", "2g", 0, 0.5, 0.8753], ["Si", "1b", 0.5, 0.5, 0]], "relaxed_in": "r²SCAN", "before_relaxation": {"source": "a calculated one from the Alexandria database", "space_group": "P-4m2", "cell": {"a": 4.481, "c": 11.187}, "sites": [["Ba", "2g", 0, 0.5, 0.2437], ["Zn", "1a", 0, 0, 0], ["Zn", "2g", 0, 0.5, 0.6336], ["Al", "1c", 0.5, 0.5, 0.5], ["Al", "1d", 0, 0, 0.5], ["Al", "2g", 0, 0.5, 0.875], ["Si", "1b", 0.5, 0.5, 0]]}}, "notes_on_the_results": {"notes": ["No lower state came from starting with parallel spins."]}, "run_times": {"relaxation_and_ground_state": ["The learned potential PET-MAD, first guess at the structure, which DFT may not use (10 atoms): 12 s on 4 vCPUs (AMD EPYC).", "r²SCAN single point, 5 runs (10 atoms): from 9 s (144 k-points, light settings) to 17 s (384 k-points) on 4 vCPUs (AMD EPYC), summing to 71 s.", "r²SCAN relaxation (10 atoms, 196 k-points, 5 steps): 9 s on 16 vCPUs (AMD EPYC).", "r²SCAN single point with band energies (10 atoms, 196 k-points, bands at 121 k-points): 11 s on 16 vCPUs (AMD EPYC).", "Together these used 11 vCPU-minutes."]}}